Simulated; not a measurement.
{"formula": "Cu2MnGeSe4", "space_group": "I-42m", "property": "dielectric response", "method": {"name": "r²SCAN finite displacements for the vibrations and the Born charges, by forces and Berry phases, and PBEsol+U (U = 3.9 eV on Mn) perturbation theory for the electronic permittivity, at 0 K, in its magnetic order and averaged over that order's domains", "program": "dft", "known_error": "In our tests on magnetic insulators, nearly all with a U, PBEsol's electronic permittivity on its own structures was typically 17% above the measured one (17 crystals, whose mean errors ran from 5 to 40%), and in CrN, where it stood in as it does here, both permittivities were about 35% above those of one measured film."}, "notes": ["The remaining notes are on the crystal's structure and ground state.", "r²SCAN can choose the wrong magnetic order, or give one to a crystal that really has none."], "caution": "Some of these results are doubtful; see the notes after them.", "structure": {"cell": {"a": 5.68, "c": 11.065}, "sites": [["Cu", "4d", 0, 0.5, 0.25], ["Mn", "2a", 0, 0, 0], ["Ge", "2b", 0, 0, 0.5], ["Se", "8i", 0.2392, 0.2392, 0.3691]], "relaxed_in": "r²SCAN", "starting_structure": "a calculated one from the Alexandria database"}, "values": {"static_permittivity": null, "electronic_permittivity": null, "ionic_permittivity": null, "refractive_index": null, "principal_refractive_indices": null, "birefringence": null, "reflectance_below_the_gap": null, "electronic_polarisability_Å3_per_formula_unit": null, "static_permittivity_tensor": null, "electronic_permittivity_tensor": null, "born_charges_e": null, "infrared_active_frequencies_cm-1": null, "permittivity_that_each_adds": null, "other_optical_frequencies_cm-1": null, "highest_polar_longitudinal_frequency_cm-1": null}, "ground_state": {"method": "r²SCAN", "program": "dft", "energy_above_hull_meV_per_atom": 8, "magnetic_order": "antiferromagnetic"}, "notes_on_the_results": {"notes": ["Perturbation theory here doesn't take r²SCAN with spin, so the electronic permittivity is PBEsol+U's, on the same structure. HSE06 gave no electronic permittivity. The response to a field didn't converge with the k-points of our usual mesh, and no finer one was run. So PBEsol stood in for HSE06, with a U of 3.9 eV on Mn. In our tests PBEsol+U's value was 8 to 34% above HSE06's in seven magnets, and 81% in one with a narrow gap, so it doesn't compare well with another crystal's in HSE06.", "The numbers that follow are only as calculated, and are too unsure to count as results. In PBEsol+U the least direct gap is only 0.10 eV, under our limit of 0.3 eV, below which the response to a field may not be converged. The response to a field didn't converge with the k-points. The DFT code puts the error of ε∞ at 9.5.", "Electronic permittivity ε∞, with the ions held: 13.92 in the plane of a and b and 14.65 along c, with a mean of 14.16. Well below the gap and above the vibrations, the mean gives a refractive index of 3.763, and the birefringence is 0.096, with the higher index for a field along c.", "Born charges in e, as means over directions: Cu +0.87, Mn +2.06 (principal values +1.48, +2.35 and +2.35), Ge +2.69, Se −1.62 (principal values −2.43, −1.42 and −1.02).", "Static permittivity, with the ions free and the cell held: 16.3 in the plane of a and b and 16.0 along c, with a mean of 16.2. Of the 2.05 that the ions add to the mean permittivity, 0.69 comes from the vibration at 209 cm⁻¹ (kinetic energy 53% Mn and 44% Se), 0.48 from that at 249 cm⁻¹ (57% Ge and 43% Se) and 0.42 from that at 189 cm⁻¹ (55% Se and 43% Cu). The polar vibrations' mean frequency, weighted by what each adds and taken over inverse squares, is 212 cm⁻¹.", "Optical vibrations at Γ, without the longitudinal shift, in cm⁻¹: 56* (×2), 67, 90* (×2), 91*, 148*, 162* (×2), 170, 174, 189* (×2), 189, 207, 209* (×2), 221*, 249* (×2), 259*. Those marked * are infrared-active. The lowest optical vibration's kinetic energy is 44% Se, 31% Cu and 20% Mn, and the highest one's 63% Ge and 34% Se. With the field that a long polar wave brings, the highest frequency in any direction is 267 cm⁻¹.", "A comparison in PBEsol, with a U of 3.9 eV on Mn, on the crystal relaxed again, gave no result. In PBEsol+U the least direct gap is only 0.11 eV, under our limit of 0.3 eV, below which the response to a field may not be converged. That relaxation, and any run in PBEsol with phonons or Berry phases, count in this record's times, but not in its values.", "The remaining notes are on the crystal's structure and ground state.", "Without a U, the gap in r²SCAN of a compound with moments on an open d shell can be several times too narrow."]}, "run_times": {"this_property": ["r²SCAN finite-difference Γ-point phonons with their ground state (16 atoms, 120 k-points, spin-polarised): 19 min on 16 vCPUs (Intel Xeon).", "r²SCAN single point with Berry-phase polarisation, 25 runs (16 atoms, 7×7×7 k-mesh, spin-polarised): 91 s to 6.0 min each on 16 vCPUs (Intel Xeon), summing to 1.8 h.", "HSE06 single point (16 atoms, 24 k-points, spin-polarised): 2.0 min on 16 vCPUs (Intel Xeon).", "HSE06 DFPT permittivity and Born charges with their ground state (16 atoms, 24 k-points, spin-polarised): 51 min on 32 vCPUs (Intel Xeon).", "PBEsol+U single point, 6 runs (16 atoms, spin-polarised): from 17 s (25 k-points, light settings) to 36 s (30 k-points) on 4 vCPUs (Intel Xeon), summing to 2.4 min.", "PBEsol+U single point, 3 runs (16 atoms, spin-polarised): from 42 s (120 k-points) to 51 s (160 k-points) on 16 vCPUs (Intel Xeon), summing to 2.3 min.", "PBEsol+U search for the lowest filling of the orbitals, 3 runs (16 atoms, spin-polarised, light settings): from 20 s (12 k-points) to 29 s (15 k-points) on 4 vCPUs (Intel Xeon), summing to 70 s.", "PBEsol+U single point with band energies, 6 runs (16 atoms, 120 k-points, spin-polarised): from 19 s (bands at 5 k-points) to 91 s (bands at 140 k-points) on 16 vCPUs (Intel Xeon), summing to 4.6 min.", "PBEsol+U DFPT permittivity and Born charges with their ground state, 2 runs (16 atoms, spin-polarised): 31 min (120 k-points) and 3.6 h (480 k-points) on 32 vCPUs (Intel Xeon).", "PBEsol+U relaxation (16 atoms, 64 k-points, spin-polarised, 5 steps): 29 s on 16 vCPUs (Intel Xeon).", "Together these used 195 vCPU-hours."]}}